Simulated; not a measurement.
{"formula": "Bi2CrS4", "space_group": "C2/m", "property": "magnetic ground state among collinear orders", "method": {"name": "r²SCAN", "program": "dft", "known_error": "On metals of V to Ni other than oxides and halides in our tests, it told rightly whether a magnet has a net moment or is an antiferromagnet in 82 of 96, made strong magnets' net moments 14% too large on average, and gave moments to 13 of 22 that have no magnetic order. Its competing phases and elements may have used any of our builds. Put on one zero, their energies agreed within 0.13 meV per atom in nine of ten, but about one magnetic run in fifty ended in another state."}, "notes": ["The moments are spins alone, and a site's is that within a sphere whose radius is about 0.4 of its atom's shortest bond.", "A label such as Bi1 counts that element's sites, in the structure's order.", "The values with spin–orbit coupling rest on a further run, with no atom moved and the spins started along c. All the others leave it out.", "The polarisation is averaged over about 0.1 eV.", "r²SCAN can give a metal moments that are too large, or that the real one lacks, and can choose the wrong order."], "caution": "Some of these results are doubtful; see the notes after them.", "values": {"magnetic_order": "ferromagnetic", "kind_of_order_is_decided_in_this_method": false, "net_moment_μB_per_formula_unit": 4.0, "magnetisation_T": 0.28, "site_moments_μB": {"Bi1": 0.03, "Bi2": 0.04, "Cr1": 3.36, "Cr2": 3.37}, "spin_polarisation_at_fermi_level_percent": 100, "whole_band_gap_of_the_insulating_spin_eV": 1.95, "with_spin_orbit": {"sizes_of_spin_moments_μB": {"Cr": 3.31}, "net_spin_moment_μB_per_formula_unit": 3.89}, "without_it_on_the_same_k_points": {"sizes_of_spin_moments_μB": {"Cr": 3.36}, "net_spin_moment_μB_per_formula_unit": 4.0}, "list_of_orders": [{"order": "parallel spins", "energy_meV_per_magnetic_atom": 0}, {"order": "spins opposed in none of the Cr1–Cr1 pairs at 3.94 Å, none at 6.57 Å and half of the Cr1–Cr2 pairs at 7.35 Å", "energy_meV_per_magnetic_atom": 2.5}, {"order": "spins opposed in none of the Cr1–Cr1 pairs at 3.94 Å, none at 6.57 Å and all of the Cr1–Cr2 pairs at 7.35 Å", "energy_meV_per_magnetic_atom": 4.6}, {"order": "spins opposed in all of the Cr1–Cr1 pairs at 3.94 Å, half at 6.57 Å and half of the Cr1–Cr2 pairs at 7.35 Å", "energy_meV_per_magnetic_atom": 15.8}]}, "structure": {"cell": {"a": 12.536, "b": 3.94, "c": 14.708, "beta": 115.11}, "sites": [["Bi", "4i", 0.2174, 0, 0.3697], ["Bi", "4i", 0.3484, 0, 0.1384], ["Cr", "2a", 0, 0, 0], ["Cr", "2c", 0, 0, 0.5], ["S", "4i", 0.0097, 0, 0.1672], ["S", "4i", 0.159, 0, 0.6708], ["S", "4i", 0.3459, 0, 0.959], ["S", "4i", 0.3983, 0, 0.5506]], "relaxed_in": "r²SCAN", "starting_structure": "a calculated one from the Open Quantum Materials Database"}, "ground_state": {"method": "r²SCAN", "program": "dft", "energy_above_hull_meV_per_atom": 84}, "notes_on_the_results": {"notes": ["By their coarse meshes of k-points, the list's energies can be several meV off.", "The magnetic order is undecided, since the lowest states are too close to rank with confidence. One of them has opposed spins and no net moment, and the values are for another.", "This is the lowest state found from 13 collinear starts. The list's distances and energies, per Cr, are from rougher runs with fewer k-points, on the structure relaxed from parallel spins. With the two compared states relaxed and with the full k-points, the best other state of short period (spins opposed in none of the Cr1–Cr1 pairs at 3.94 Å, none at 6.57 Å and all of Cr1–Cr2 at 7.35 Å) lies 4.5 meV per Cr higher. An order that turns over less often, as with two layers up and two down, or unevenly, as with one spin in four, lies closer to parallel spins, at +2.5 meV per Cr with the full k-points, but isn't counted as the best other state. The list leaves out further states, from +9.3 up.", "It is a half-metal, with its gap in the minority spin.", "The ground state's bands, in r²SCAN, touch or overlap only slightly, and that functional can close a real gap.", "Spin–orbit coupling takes the ground state's density of states at the Fermi level from 0.08 to 0.18 per eV per atom."]}}